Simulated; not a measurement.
{"series": "Ions by the loss of Cl from MoF2Clₙ, in the gas", "what_changes": "the number of Cl ligands, n", "about": "These values are gathered from the members' own records, and the series may have further members that aren't given here. A pair of members is compared in the methods that have both. The methods disagree on it if two put it in opposite orders, each by more than any stated margin, and it's otherwise too close to tell if one is within that margin. Signs are counted likewise. A percentage is null where the mean size is within the margin. Agreement between methods doesn't show that they're right.", "quantities": [{"quantity": "the threshold at 0 K of dissociative attachment, with the electron on what is lost, in eV", "methods_and_checks": ["A threshold is the least energy that an electron has to bring for the parts at rest, with no barrier or resonance calculated, and a negative one means that the step gives out energy. Single points in PySCF, in a triple-zeta basis with diffuse functions (quadruple zeta for CCSD(T)), on ωB97X-D3(BJ) structures, with a shared spin–orbit shift and, unless the value is vertical, zero-point energy. A member may never have been made. Each ion has the lowest form that any start reached. Other isomers weren't searched for, and may lie lower. Thresholds of attachment aren't checked against measurements."], "members": [{"member": "e⁻ + MoF2Cl → MoF2 + Cl⁻", "ωB97M-V": 0.58, "PBE0-D3(BJ)": 0.63, "r²SCAN-D4": 0.64, "B2GP-PLYP-D3(BJ)": 0.65, "CCSD(T)": 0.59}, {"member": "e⁻ + MoF2Cl2 → MoF2Cl + Cl⁻", "ωB97M-V": -0.32, "PBE0-D3(BJ)": -0.16, "r²SCAN-D4": 0.0, "B2GP-PLYP-D3(BJ)": -0.15, "CCSD(T)": -0.27}, {"member": "e⁻ + MoF2Cl3 → MoF2Cl2 + Cl⁻", "ωB97M-V": -1.43, "PBE0-D3(BJ)": -1.23, "r²SCAN-D4": -0.97, "B2GP-PLYP-D3(BJ)": -1.14, "CCSD(T)": -1.24}, {"member": "e⁻ + MoF2Cl4 → MoF2Cl3 + Cl⁻", "note": "ωB97M-V is 0.37 eV from CCSD(T) for this value, so the main value is unsure. CCSD(T) is unsure, since its triples move it by 0.69 eV for this value.", "ωB97M-V": -2.43, "PBE0-D3(BJ)": -2.05, "r²SCAN-D4": -1.66, "B2GP-PLYP-D3(BJ)": -1.79, "CCSD(T)": -2.06}], "agreement": {"margin": 0.05, "all methods": {"on_each_member's_sign": {"agree": 3, "disagree": 0, "too_close_to_tell": 1}, "on_each_pair's_order": {"agree": 6, "disagree": 0}}, "PBE0-D3(BJ) against ωB97M-V": {"on_each_member's_sign": {"agree": 4, "disagree": 0}, "on_each_pair's_order": {"agree": 6, "disagree": 0}, "mean_difference": 0.198, "mean_absolute_difference_as_percent_of_the_mean_size": 16.6, "mean_absolute_difference_in_changes_between_members_as_percent_of_their_mean_size": 10.2}, "r²SCAN-D4 against ωB97M-V": {"on_each_member's_sign": {"agree": 3, "disagree": 0, "too_close_to_tell": 1}, "on_each_pair's_order": {"agree": 6, "disagree": 0}, "mean_difference": 0.403, "mean_absolute_difference_as_percent_of_the_mean_size": 33.8, "mean_absolute_difference_in_changes_between_members_as_percent_of_their_mean_size": 22.4}, "B2GP-PLYP-D3(BJ) against ωB97M-V": {"on_each_member's_sign": {"agree": 4, "disagree": 0}, "on_each_pair's_order": {"agree": 6, "disagree": 0}, "mean_difference": 0.293, "mean_absolute_difference_as_percent_of_the_mean_size": 24.6, "mean_absolute_difference_in_changes_between_members_as_percent_of_their_mean_size": 18.0}, "CCSD(T) against ωB97M-V": {"on_each_member's_sign": {"agree": 4, "disagree": 0}, "on_each_pair's_order": {"agree": 6, "disagree": 0}, "mean_difference": 0.155, "mean_absolute_difference_as_percent_of_the_mean_size": 13.0, "mean_absolute_difference_in_changes_between_members_as_percent_of_their_mean_size": 12.0}}}, {"quantity": "the threshold at 0 K of dissociative ionisation, in eV", "methods_and_checks": ["A threshold is the least energy that an electron has to bring for the parts at rest, with no barrier or resonance calculated, and a negative one means that the step gives out energy. Single points in PySCF, in a triple-zeta basis with diffuse functions (quadruple zeta for CCSD(T)), on ωB97X-D3(BJ) structures, with a shared spin–orbit shift and, unless the value is vertical, zero-point energy. A member may never have been made. Each ion has the lowest form that any start reached. Other isomers weren't searched for, and may lie lower. The check that follows covers only the members that are marked as within it. On 16 measured thresholds of dissociative ionisation (of halomethanes, three hydrides and three carbonyls), ωB97M-V is off by a mean of 0.25 eV (2.1%), which passes the limit of 3% that was set beforehand, as do its trends."], "members": [{"member": "e⁻ + MoF2Cl → MoF2⁺ + Cl + 2 e⁻", "ωB97M-V": 12.84, "PBE0-D3(BJ)": 12.93, "r²SCAN-D4": 13.1, "B2GP-PLYP-D3(BJ)": 12.91, "CCSD(T)": 12.96}, {"member": "e⁻ + MoF2Cl2 → MoF2Cl⁺ + Cl + 2 e⁻", "ωB97M-V": 12.55, "PBE0-D3(BJ)": 12.6, "r²SCAN-D4": 12.62, "B2GP-PLYP-D3(BJ)": 12.54, "CCSD(T)": 12.51}, {"member": "e⁻ + MoF2Cl3 → MoF2Cl2⁺ + Cl + 2 e⁻", "ωB97M-V": 11.34, "PBE0-D3(BJ)": 11.35, "r²SCAN-D4": 11.42, "B2GP-PLYP-D3(BJ)": 11.31, "CCSD(T)": 11.34}, {"member": "e⁻ + MoF2Cl4 → MoF2Cl3⁺ + Cl + 2 e⁻", "ωB97M-V": 10.72, "PBE0-D3(BJ)": 10.83, "r²SCAN-D4": 10.94, "B2GP-PLYP-D3(BJ)": 10.84, "CCSD(T)": 10.8}], "agreement": {"margin": 0.05, "all methods": {"on_each_member's_sign": {"agree": 4, "disagree": 0}, "on_each_pair's_order": {"agree": 6, "disagree": 0}}, "PBE0-D3(BJ) against ωB97M-V": {"on_each_member's_sign": {"agree": 4, "disagree": 0}, "on_each_pair's_order": {"agree": 6, "disagree": 0}, "mean_difference": 0.065, "mean_absolute_difference_as_percent_of_the_mean_size": 0.5, "mean_absolute_difference_in_changes_between_members_as_percent_of_their_mean_size": 4.5}, "r²SCAN-D4 against ωB97M-V": {"on_each_member's_sign": {"agree": 4, "disagree": 0}, "on_each_pair's_order": {"agree": 6, "disagree": 0}, "mean_difference": 0.157, "mean_absolute_difference_as_percent_of_the_mean_size": 1.3, "mean_absolute_difference_in_changes_between_members_as_percent_of_their_mean_size": 9.4}, "B2GP-PLYP-D3(BJ) against ωB97M-V": {"on_each_member's_sign": {"agree": 4, "disagree": 0}, "on_each_pair's_order": {"agree": 6, "disagree": 0}, "mean_difference": 0.0375, "mean_absolute_difference_as_percent_of_the_mean_size": 0.5, "mean_absolute_difference_in_changes_between_members_as_percent_of_their_mean_size": 7.0}, "CCSD(T) against ωB97M-V": {"on_each_member's_sign": {"agree": 4, "disagree": 0}, "on_each_pair's_order": {"agree": 6, "disagree": 0}, "mean_difference": 0.04, "mean_absolute_difference_as_percent_of_the_mean_size": 0.5, "mean_absolute_difference_in_changes_between_members_as_percent_of_their_mean_size": 7.4}}}, {"quantity": "the threshold at 0 K of dissociative attachment, with the electron on what remains, in eV", "methods_and_checks": ["A threshold is the least energy that an electron has to bring for the parts at rest, with no barrier or resonance calculated, and a negative one means that the step gives out energy. Single points in PySCF, in a triple-zeta basis with diffuse functions (quadruple zeta for CCSD(T)), on ωB97X-D3(BJ) structures, with a shared spin–orbit shift and, unless the value is vertical, zero-point energy. A member may never have been made. Each ion has the lowest form that any start reached. Other isomers weren't searched for, and may lie lower. Thresholds of attachment aren't checked against measurements."], "members": [{"member": "e⁻ + MoF2Cl → MoF2⁻ + Cl", "note": "The quartet of MoF2⁻ lies too close to its sextet to be sure of its spin.", "ωB97M-V": 2.88, "PBE0-D3(BJ)": 2.76, "r²SCAN-D4": 2.88, "B2GP-PLYP-D3(BJ)": 2.8, "CCSD(T)": 2.69}, {"member": "e⁻ + MoF2Cl2 → MoF2Cl⁻ + Cl", "ωB97M-V": 1.58, "PBE0-D3(BJ)": 1.7, "r²SCAN-D4": 1.96, "B2GP-PLYP-D3(BJ)": 1.68, "CCSD(T)": 1.51}, {"member": "e⁻ + MoF2Cl3 → MoF2Cl2⁻ + Cl", "note": "CCSD(T) is unsure, since its triples move it by 0.83 eV for this value.", "ωB97M-V": -0.54, "PBE0-D3(BJ)": -0.2, "r²SCAN-D4": 0.26, "B2GP-PLYP-D3(BJ)": -0.16, "CCSD(T)": -0.37}, {"member": "e⁻ + MoF2Cl4 → MoF2Cl3⁻ + Cl", "note": "ωB97M-V is 0.43 eV from CCSD(T) for this value, so the main value is unsure. CCSD(T) is unsure, since its triples move it by 1.25 eV for this value.", "ωB97M-V": -2.98, "PBE0-D3(BJ)": -2.4, "r²SCAN-D4": -1.71, "B2GP-PLYP-D3(BJ)": -2.12, "CCSD(T)": -2.55}], "agreement": {"margin": 0.05, "all methods": {"on_each_member's_sign": {"agree": 3, "disagree": 1}, "on_each_pair's_order": {"agree": 6, "disagree": 0}}, "PBE0-D3(BJ) against ωB97M-V": {"on_each_member's_sign": {"agree": 4, "disagree": 0}, "on_each_pair's_order": {"agree": 6, "disagree": 0}, "mean_difference": 0.23, "mean_absolute_difference_as_percent_of_the_mean_size": 14.5, "mean_absolute_difference_in_changes_between_members_as_percent_of_their_mean_size": 11.8}, "r²SCAN-D4 against ωB97M-V": {"on_each_member's_sign": {"agree": 3, "disagree": 1}, "on_each_pair's_order": {"agree": 6, "disagree": 0}, "mean_difference": 0.613, "mean_absolute_difference_as_percent_of_the_mean_size": 30.7, "mean_absolute_difference_in_changes_between_members_as_percent_of_their_mean_size": 21.5}, "B2GP-PLYP-D3(BJ) against ωB97M-V": {"on_each_member's_sign": {"agree": 4, "disagree": 0}, "on_each_pair's_order": {"agree": 6, "disagree": 0}, "mean_difference": 0.315, "mean_absolute_difference_as_percent_of_the_mean_size": 17.8, "mean_absolute_difference_in_changes_between_members_as_percent_of_their_mean_size": 15.7}, "CCSD(T) against ωB97M-V": {"on_each_member's_sign": {"agree": 4, "disagree": 0}, "on_each_pair's_order": {"agree": 6, "disagree": 0}, "mean_difference": 0.085, "mean_absolute_difference_as_percent_of_the_mean_size": 10.8, "mean_absolute_difference_in_changes_between_members_as_percent_of_their_mean_size": 10.7}}}]}